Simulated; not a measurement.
{"formula": "Pb5O4(SO4)", "space_group": "P2_1/c", "property": "band gap under pressure", "method": {"name": "r²SCAN, from cells of slightly less and more volume with the shape and atoms relaxed, at 0 K", "program": "dft", "known_error": "In our tests of r²SCAN on nine mostly stiff crystals without moments, the gap's dE/d ln V was on average 1.0 eV from the measured one and its dE/dP 7 meV per GPa, though a soft crystal's error per GPa can be many times that."}, "notes": ["The slopes leave out spin–orbit coupling, which can change them.", "The remaining notes are on the crystal's structure and ground state.", "The gap in r²SCAN is typically 20 to 30% too narrow, by our tests.", "With spin–orbit coupling a gap in r²SCAN is usually too narrow, so it needn't be nearer the real one than the gap without."], "caution": "Some of these results are doubtful; see the notes after them.", "values": {"gap_slope_with_pressure_meV_per_GPa": -33.0, "gap_slope_with_log_volume_eV": 0.9, "least_direct_gap_slope_with_log_volume_eV": 1.15, "hydrostatic_bulk_modulus_GPa": 27.3}, "structure": {"cell": {"a": 7.324, "b": 11.988, "c": 11.62, "beta": 91.23}, "sites": [["Pb", "4e", 0.1039, 0.2382, 0.3824], ["Pb", "4e", 0.1226, 0.5901, 0.8925], ["Pb", "4e", 0.1363, 0.5856, 0.3804], ["Pb", "4e", 0.3764, 0.7484, 0.6184], ["Pb", "4e", 0.3772, 0.0618, 0.6156], ["S", "4e", 0.3579, 0.0988, 0.1527], ["O", "4e", 0.1331, 0.7325, 0.4929], ["O", "4e", 0.1319, 0.0841, 0.4902], ["O", "4e", 0.1422, 0.668, 0.2107], ["O", "4e", 0.2025, 0.1757, 0.1259], ["O", "4e", 0.3244, -0.0104, 0.0993], ["O", "4e", 0.3741, 0.0863, 0.2808], ["O", "4e", 0.3904, 0.5946, 0.005], ["O", "4e", 0.4709, 0.6514, 0.3887]], "relaxed_in": "r²SCAN", "starting_structure": "a measured one from the Crystallography Open Database"}, "ground_state": {"method": "r²SCAN", "program": "dft", "energy_above_hull_meV_per_atom": 0, "band_gap_eV": 2.91, "band_gap_with_spin_orbit_eV": 2.78, "magnetic_order": "none"}, "notes_on_the_results": {"notes": ["With 2% less and more volume (steps of 0.02 in ln V), and the shape and atoms relaxed, the pressure changes by +0.59 and −0.50 GPa, which is a bulk modulus of 27.3 GPa. Each 1% of volume changes a by 0.17%, b by 0.49% and c by 0.35%, and the angles too.", "The r²SCAN gap changes by −18 meV when squeezed and by +18 meV when stretched, so dE/d ln V is 0.90 eV and dE/dP is −33.0 meV per GPa.", "The least direct gap changes by −23 meV when squeezed and by +23 meV when stretched, so its dE/d ln V is 1.15 eV and its dE/dP is −42.1 meV per GPa.", "A slope of under 1 eV in the volume is within the method's error, so even its sign is unsure.", "The remaining notes are on the crystal's structure and ground state.", "The ground state's band edges weren't searched for again with spin–orbit coupling, so its gap with that may be too wide."]}, "run_times": {"this_property": ["r²SCAN relaxation in a fixed cell, 9 runs (56 atoms, 40 k-points): from 77 s (4 steps) to 3.0 min (8 steps) on 16 vCPUs (Intel Xeon), summing to 19 min.", "r²SCAN single point with band energies, 3 runs (56 atoms, bands at 24 k-points): from 20 s (12 k-points) to 27 s (8 k-points) on 16 vCPUs, summing to 74 s.", "Together these used 5.4 vCPU-hours."]}}